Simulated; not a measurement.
{"formula": "Zr8O2N", "space_group": "P-3m1", "property": "orbital make-up of the electronic states", "method": {"name": "r²SCAN, with Löwdin's projections of the states", "program": "our DFT code", "known_error": "In our tests on 61 crystals, our DFT code and VASP agreed within 0.05 eV on a centre and 1 point on a share nine times in ten, but another choice of orbitals often changes a share by 10 to 60% of itself, and typically moves a centre by 0.1 eV, or by 0.3 for an early metal's d and 0.7 for a metal's p."}, "notes": ["Our DFT code projects the states on free atoms' orbitals, made orthogonal by Löwdin's method, and our own script averages over energy, so counts and shares are approximate.", "A shell's centre is the mean energy of the middle 80% of its filled states, over all its element's atoms, and its marks are the means around their 10% and 90% points. Its count includes its share of the bonds, so a formally empty shell has one too.", "What a shell has below the lowest energy that is counted, as in the 2s bands of N, O and F, is left out, so its count can be short.", "Energies are from the Fermi level, and states are counted down to −12 eV. A shell may have gaps between its marks, so its centre is a mean and needn't be a level. Weight in a distant band can pull a mark far out, and the centre too.", "Densities of states are of both spins, and are converged to about 5%, except beside narrow peaks and in dips. Those at the Fermi level are averaged over about 0.1 eV, so beside a steep edge they take in its tail.", "The rest of the states lies in shells that aren't named, such as most elements' outer s, or in no orbital, as between the atoms. Most metals' empty p shells aren't projected on, so their neighbours' counts and shares take in part of that weight."], "structure": {"cell": {"a": 6.806, "c": 5.089}, "sites": [["Zr", "2d", "1/3", "2/3", 0.2343], ["Zr", "6i", 0.1569, 0.8431, 0.7502], ["O", "2d", "1/3", "2/3", 0.7757], ["N", "1a", 0, 0, 0]], "relaxed_in": "r²SCAN", "starting_structure": "a calculated one from the Alexandria database"}, "values": {"filled_shells": {"Zr 4d": {"electrons_per_atom": 2.8, "centre_eV": -1.85, "lower_mark_eV": -5.8, "upper_mark_eV": -0.4}, "O 2p": {"electrons_per_atom": 4.8, "centre_eV": -6.87, "lower_mark_eV": -7.3, "upper_mark_eV": -5.4}, "N 2p": {"electrons_per_atom": 4.1, "centre_eV": -4.93, "lower_mark_eV": -5.8, "upper_mark_eV": -3.6}}, "states_at_the_fermi_level_per_eV_per_atom": 0.8, "mean_states_per_eV_per_atom_in_ranges_from_the_fermi_level": {"−1.5 to 0 eV": 0.66, "−0.3 to 0 eV": 0.63, "0 to 0.3 eV": 0.81, "0 to 1.5 eV": 0.78}, "shares_at_the_fermi_level_percent": {"Zr 4d": 89, "O 2p": 1, "N 2p": 1, "the rest": 9}, "states_at_the_fermi_level_per_eV_per_atom_of_its_element": {"Zr 4d": 0.98, "O 2p": 0.047, "N 2p": 0.05}}, "ground_state": {"method": "r²SCAN", "program": "our DFT code", "energy_above_hull_meV_per_atom": 94, "magnetic_order": "none"}, "notes_on_the_results": {"notes": ["Within 1.5 eV of the Fermi level the density of states, per eV and atom and averaged over about 0.1 eV, is highest (1.19) at +1.05 eV. It stays above half of that from −0.18 to +1.23 eV. Within 1.5 eV of the Fermi level it is lowest (0.37) at −0.45 eV."]}, "run_times": {"this_property": ["Our DFT code, r²SCAN single point with density of states (11 atoms, 252 k-points, 1,573-point k-mesh for the density of states): 18 s on 16 vCPUs (AMD EPYC)."]}}